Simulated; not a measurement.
{"formula": "TlBa2YO5", "space_group": "Cmc2_1", "property": "band gap", "method": {"name": "HSE06, without phonons or spin–orbit coupling, but for the values that name the coupling", "program": "dft", "known_error": "In our tests on 150 semiconductors to which it gave 1 to 4 eV, HSE06 missed the measured gap by 0.3 eV on average, and was up to about 1 eV too narrow in ionic ones."}, "notes": ["The change that spin–orbit coupling makes to the gap is from HSE06 made self-consistent with it."], "structure": {"cell": {"a": 3.582, "b": 14.831, "c": 11.49}, "sites": [["Tl", "4a", 0, 0.0209, 0], ["Ba", "4a", 0, 0.3601, 0.1741], ["Ba", "4a", 0, 0.3893, 0.7688], ["Y", "4a", 0, 0.2824, 0.4543], ["O", "4a", 0, 0.0061, 0.6812], ["O", "4a", 0, 0.1327, 0.4639], ["O", "4a", 0, 0.189, 0.0786], ["O", "4a", 0, 0.2202, 0.8257], ["O", "4a", 0, 0.4395, 0.4065]], "relaxed_in": "r²SCAN", "starting_structure": "a calculated one from the Alexandria database"}, "values": {"band_gap_eV": 2.49, "gap_type": "direct", "valence_top_at": "Γ", "conduction_bottom_at": "Γ", "least_direct_gap_eV": 2.49, "band_gap_with_spin_orbit_eV": 2.49, "least_direct_gap_with_spin_orbit_eV": 2.49}, "ground_state": {"method": "r²SCAN", "program": "dft", "energy_above_hull_meV_per_atom": 27, "band_gap_eV": 1.54, "band_gap_with_spin_orbit_eV": 1.54, "magnetic_order": "none"}, "run_times": {"this_property": ["HSE06 single point with band energies (18 atoms, 40 k-points, bands at 5 k-points): 56 s on 16 vCPUs (Intel Xeon).", "HSE06 single point (18 atoms, 20 k-points): 11 s on 16 vCPUs (AMD EPYC).", "HSE06+SOC single point (18 atoms, 20 k-points): 81 s on 16 vCPUs (AMD EPYC).", "Together these used 39 vCPU-minutes."]}}